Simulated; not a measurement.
{"formula": "BaLaAu2", "space_group": "Pmn2_1", "property": "plasma frequency and Fermi velocity", "method": {"name": "r²SCAN", "program": "The DFT code and BoltzTraP2 26.3.1", "known_error": "In our tests on 28 metals, its plasma frequencies missed the measured ones by 13% in the median and were mostly too high, most of all in the magnets Fe and FeSn, at 1.7 and 2.6 times the measured."}, "notes": ["BoltzTraP2 interpolated the bands from 378 irreducible k-points. The sums over the Fermi surface are at 300 K, without spin–orbit coupling. The plasma frequency is Drude's, unscreened. All electrons are taken to have one mean free path λ, which isn't calculated. Correlations that make electrons heavier are left out."], "structure": {"cell": {"a": 5.017, "b": 7.997, "c": 6.051}, "sites": [["Ba", "2a", 0, 0.0608, 0], ["La", "2a", 0, 0.5579, 0.1994], ["Au", "2a", 0, 0.2441, 0.5027], ["Au", "2a", 0, 0.6801, 0.6939]], "relaxed_in": "r²SCAN", "starting_structure": "a calculated one from the Open Quantum Materials Database"}, "values": {"plasma_frequency_eV": 2.82, "rms_fermi_velocity_1e5_m_per_s": 3.29, "resistivity_times_mean_free_path_1e-16_ohm_m2": 22.8, "lowest_plasma_frequency_eV": 2.53, "highest_plasma_frequency_eV": 3.11, "resistivity_times_mean_free_path_along_best_axis_1e-16_ohm_m2": 19.7, "resistivity_times_mean_free_path_along_worst_axis_1e-16_ohm_m2": 27.3}, "ground_state": {"method": "r²SCAN", "program": "dft", "energy_above_hull_meV_per_atom": 22, "magnetic_order": "none"}, "notes_on_the_results": {"notes": ["The plasma frequency is 3.11 eV along c, 2.79 along a and 2.53 along b, with a root mean square of 2.82. On their own k-mesh, these sums have 0.85 states per eV and atom at the Fermi level.", "The resistivity times λ is 19.7 × 10⁻¹⁶ Ω m² along c, 22.7 along a and 27.3 along b, with a harmonic mean of 22.8."]}, "run_times": {"this_property": ["r²SCAN single point with band energies (8 atoms, 180 k-points, bands at 69 k-points): 47 s on 4 vCPUs (AMD EPYC).", "r²SCAN single point with band energies, 4 runs (8 atoms, 180 k-points): from 14 s (bands at 156 k-points) to 28 s (bands at 320 k-points) on 16 vCPUs (AMD EPYC), summing to 93 s.", "BoltzTraP2, band interpolation and Boltzmann transport, 3 runs (8 atoms, 6 bands): from 3 s (69 irreducible k-points) to 4 s (378 irreducible k-points) on 4 vCPUs (AMD EPYC), summing to 11 s.", "Together these used 29 vCPU-minutes."]}}